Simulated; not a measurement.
{"formula": "CaY6S8", "space_group": "Fm-3m", "property": "plasma frequency and Fermi velocity", "method": {"name": "r²SCAN", "program": "The DFT code and BoltzTraP2 26.3.1", "known_error": "In our tests on 28 metals, its plasma frequencies missed the measured ones by 13% in the median and were mostly too high, most of all in the magnets Fe and FeSn, at 1.7 and 2.6 times the measured."}, "notes": ["BoltzTraP2 interpolated the bands from 1059 irreducible k-points. The sums over the Fermi surface are at 300 K, without spin–orbit coupling. The plasma frequency is Drude's, unscreened. All electrons are taken to have one mean free path λ, which isn't calculated. Correlations that make electrons heavier are left out."], "structure": {"cell": {"a": 11.048}, "sites": [["Ca", "4a", 0, 0, 0], ["Y", "24d", 0, 0.25, 0.25], ["S", "8c", 0.25, 0.25, 0.25], ["S", "24e", 0.2509, 0, 0]], "relaxed_in": "r²SCAN", "starting_structure": "a calculated one from the Alexandria database"}, "values": {"plasma_frequency_eV": 4.7, "rms_fermi_velocity_1e5_m_per_s": 9.05, "resistivity_times_mean_free_path_1e-16_ohm_m2": 20.6}, "ground_state": {"method": "r²SCAN", "program": "dft", "energy_above_hull_meV_per_atom": 11, "magnetic_order": "none"}, "notes_on_the_results": {"notes": ["On their own k-mesh, these sums have 0.23 states per eV and atom at the Fermi level."]}, "run_times": {"this_property": ["r²SCAN single point with band energies, 2 runs (15 atoms, 5×5×5 k-mesh): 12 s (bands at 16 k-points) and 18 s (bands at 35 k-points) on 4 vCPUs (AMD EPYC).", "r²SCAN single point with band energies, 9 runs (15 atoms, 5×5×5 k-mesh): from 12 s (bands at 72 k-points) to 27 s (bands at 1,059 k-points) on 16 vCPUs (AMD EPYC), summing to 2.8 min.", "BoltzTraP2, band interpolation and Boltzmann transport, 6 runs (15 atoms, 6 bands): from 6 s (35 irreducible k-points) to 27 s (1,059 irreducible k-points) on 4 vCPUs, summing to 69 s.", "Together these used 52 vCPU-minutes."]}}